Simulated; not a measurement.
{"formula": "BaGaAlSe4", "space_group": "P4/nbm", "property": "refractive index and optical absorption", "method": {"name": "r²SCAN+rVV10 by independent particles, moved to HSE06's gap, without excitons, local fields, phonons or spin–orbit coupling", "program": "dft", "known_error": "In our tests on 54 crystals with direct gaps over 1.2 eV, it missed the refractive index measured below the gap by 3% on average, while Abbe numbers were about a quarter too high, and absorption near the edge was often only half the measured."}, "notes": ["The onsets share the error of HSE06's gap. In our tests on 150 semiconductors to which it gave 1 to 4 eV, HSE06 missed the measured gap by 0.3 eV on average, and was up to about 1 eV too narrow in ionic ones.", "The remaining notes are on the crystal's structure and ground state.", "The gap in r²SCAN+rVV10 is typically 20 to 30% too narrow, by our tests."], "caution": "Some of these results are doubtful; see the notes after them.", "structure": {"origin_choice": 2, "cell": {"a": 8.032, "c": 6.203}, "sites": [["Ba", "2a", 0.25, 0.25, 0], ["Ga", "2d", 0.75, 0.25, 0.5], ["Al", "2c", 0.75, 0.25, 0], ["Se", "8m", 0.0876, 0.9124, 0.2482]], "relaxed_in": "r²SCAN+rVV10", "starting_structure": "a calculated one, made by putting other elements into a structure from the Materials Project or the Crystallography Open Database and relaxing it with the learned potential PET-OMat"}, "values": {"refractive_index_at_long_wavelengths": 2.3, "electronic_permittivity": 5.3, "refractive_index_at_589_nm": 2.42, "refractive_index_at_589_nm_by_polarisation": {"across c": 2.37, "along c": 2.51}, "birefringence_at_long_wavelengths": 0.12, "birefringence_at_589_nm": 0.144, "abbe_number": 15, "onset_of_direct_absorption_at_1_per_μm_eV": 3.37, "onset_above_band_gap_eV": 0.49, "onset_of_direct_absorption_at_10_per_μm_eV": 3.9, "direct_absorption_at_589_nm_per_μm": 0, "efficiency_of_an_ideal_solar_cell_0.5_μm_thick_by_direct_absorption_percent": 1.7}, "ground_state": {"method": "r²SCAN+rVV10", "program": "dft", "energy_above_hull_meV_per_atom": 6, "magnetic_order": "none"}, "notes_on_the_results": {"notes": ["Every transition is moved up by 0.53 eV, which makes the least direct gap 3.20 eV, as in HSE06. The band gap in HSE06 is 2.87 eV, and without phonons nothing is absorbed between the two.", "The transition across r²SCAN+rVV10's least direct gap, at Γ, is weak: its Kane energy 2|p|²/m is 0.94 eV, as a mean over polarisations (1.4 across c and 0.00 along c). That is summed over the 2 transitions within about 0.03 eV of the lowest. The first transition at that point whose mean Kane energy is 1 eV or more lies 0.11 eV higher.", "Some polarisation reaches 1 per μm at 3.34 eV, and at 3.43 eV all of them do, a spread of 0.08 eV. By axis, it is first reached at 3.43 eV across c and 3.34 eV along c.", "Up to 10 eV, the mean ε₂, smoothed, has a peak of 11 at 6.4 eV.", "Sunlight (AM1.5G) offers 2.6 mA/cm² above the band gap of 2.87 eV, of which a film 500 nm thick on a mirror, with no reflection at its front, absorbs 0.7 by direct transitions. With only the radiative loss of a perfect absorber with that gap, a film's efficiency would be 1.7%. With so indirect a gap a real film also absorbs with a phonon's help, as silicon does, and could be far more efficient.", "Spin–orbit coupling, which is left out, narrows the least direct gap by 0.16 eV, and may move the onsets by as much."]}, "run_times": {"this_property": ["HSE06 single point with band energies (14 atoms, 36 k-points, bands at 4 k-points): 39 s on 16 vCPUs (AMD EPYC).", "r²SCAN+rVV10 single point with independent-particle optics, 2 runs (14 atoms, 48 k-points): 38 s (1 k-point for the optics, 41 empty bands) and 11 min (81 empty bands) on 4 vCPUs (AMD EPYC).", "Together these used 55 vCPU-minutes."]}}